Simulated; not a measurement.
{"formula": "SrGeTeO6", "space_group": "P-31c", "property": "dielectric response", "method": {"name": "r²SCAN perturbation theory, at 0 K", "program": "dft", "known_error": "In our tests against measurements, in r²SCAN, electronic permittivities of main-group and closed-shell compounds were typically 4% too high (65 crystals), and static ones under 20 were 4% off (85, mostly measured at room temperature)."}, "notes": ["The indices and the reflectance, at normal incidence, hold well below the gap and above the vibrations, and the polarisability is by Clausius and Mossotti's relation. A single permittivity is a mean over directions, and the single index and the reflectance follow from the mean electronic permittivity. The principal indices are listed lowest first, and the birefringence is their spread.", "Tensors have x along a and y in the plane of a and b, and a Born tensor is that of the atom at its site's listed position, with a row for each direction of the field.", "The listed frequencies are harmonic, at Γ and transverse, with each degenerate set given once. Stability away from Γ wasn't calculated.", "The values leave out spin–orbit coupling.", "The remaining notes are on the crystal's structure and ground state.", "The gap in r²SCAN is typically 20 to 30% too narrow, by our tests."], "structure": {"cell": {"a": 5.079, "c": 10.883}, "sites": [["Sr", "2b", 0, 0, 0], ["Ge", "2c", "1/3", "2/3", 0.25], ["Te", "2d", "2/3", "1/3", 0.25], ["O", "12i", 0.0041, 0.3823, 0.1511]], "relaxed_in": "r²SCAN", "starting_structure": "a calculated one from the Alexandria database"}, "values": {"static_permittivity": 9.05, "electronic_permittivity": 3.22, "ionic_permittivity": 5.83, "refractive_index": 1.8, "principal_refractive_indices": [1.69, 1.845, 1.845], "birefringence": 0.155, "reflectance_below_the_gap": 0.081, "electronic_polarisability_Å3_per_formula_unit": 12.4, "static_permittivity_tensor": [[10.1, 0, 0], [0, 10.1, 0], [0, 0, 6.87]], "electronic_permittivity_tensor": [[3.41, 0, 0], [0, 3.41, 0], [0, 0, 2.86]], "born_charges_e": [{"site": "Sr", "mean": 2.67, "tensor": [[2.4, -0.08, 0], [0.08, 2.4, 0], [0, 0, 3.22]]}, {"site": "Ge", "mean": 3.7, "tensor": [[4.4, 0, 0], [0, 4.4, 0], [0, 0, 2.31]]}, {"site": "Te", "mean": 4.62, "tensor": [[5.27, 0, 0], [0, 5.27, 0], [0, 0, 3.32]]}, {"site": "O", "mean": -1.83, "tensor": [[-2.24, -0.36, 0.19], [-0.32, -1.78, -0.28], [0.25, -0.33, -1.47]]}], "infrared_active_frequencies_cm-1": [109, 126, 153, 180, 223, 298, 321, 352, 455, 527, 572, 597, 662, 707], "permittivity_that_each_adds": [0.02, 1.4, 0.96, 0.0, 0.01, 0.02, 1.55, 0.04, 0.34, 1.08, 0.2, 0.0, 0.15, 0.04], "other_optical_frequencies_cm-1": [66, 105, 177, 194, 234, 299, 316, 326, 328, 353, 463, 532, 599, 604, 657, 659, 712, 715, 716, 739], "highest_polar_longitudinal_frequency_cm-1": 740}, "ground_state": {"method": "r²SCAN", "program": "dft", "energy_above_hull_meV_per_atom": 0, "magnetic_order": "none"}, "notes_on_the_results": {"notes": ["Of the 5.83 that the ions add to the mean permittivity, 1.55 comes from the vibration at 321 cm⁻¹ (kinetic energy 81% O and 13% Ge), 1.40 from that at 126 cm⁻¹ (77% Sr) and 1.08 from that at 527 cm⁻¹ (89% O). The polar vibrations' mean frequency, weighted by what each adds and taken over inverse squares, is 196 cm⁻¹.", "The lowest optical vibration's kinetic energy is 43% Te, 32% O and 25% Ge, and the highest one's 77% O and 16% Te.", "The structure's symmetry forbids piezoelectricity."]}, "run_times": {"this_property": ["r²SCAN DFPT Γ-point phonons, permittivity and Born charges with their ground state (18 atoms, 48 k-points, further k-points of its own for the field's response): 67 s on 16 vCPUs (Intel Xeon)."]}}